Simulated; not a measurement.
{"formula": "Na2AcPaSe4", "space_group": "P2/m", "property": "electric field gradients and quadrupole couplings", "method": {"name": "r²SCAN+rVV10", "program": "dft", "known_error": "In our tests on 74 crystals, none a known magnet or with a U, 83 quadrupole couplings lay typically 10% from the measured ones, but small ones can be far off, and in four salts with nearly degenerate d orbitals Fe's Mössbauer splittings were mostly 1.6 to 3 times too large."}, "notes": ["The gradients are for atoms at rest. Vzz is the tensor's principal value of largest size. A coupling is the size of eQVzz/h, for the isotope's tabulated quadrupole moment Q (Stone, IAEA, INDC(NDS)-0833, 2021). A site's number counts its element's sites in the structure's order.", "Spin–orbit coupling is left out, which can move the gradients at and beside Pa. In our tests it moved some heavy elements' by next to nothing, and Bi's in Bi₂Se₃ by over half.", "We haven't compared a gradient at Ac with measurement, so the known error doesn't cover it.", "The gradients are those of the magnetic state, whose order, uneven filling of the orbitals or slight distortion can give a site a gradient or an asymmetry that the structure's symmetry forbids. Where it makes a site's atoms differ, the largest is given. An NQR line leaves out the hyperfine field of that order, which would split it.", "The remaining notes are on the crystal's structure and ground state.", "Few compounds of Pa have been made, so a missing competing phase is likelier than usual.", "A partly filled 5f shell has several states in r²SCAN, and a calculation can end in one that is up to 0.1 eV per atom above the lowest, with another gap and another ranking of the magnetic orders.", "r²SCAN puts the filled 5f levels of protactinium too high and the empty ones too low, which can close a gap.", "r²SCAN+rVV10 can give a metal moments that are too large, or that the real one lacks, and can choose the wrong order."], "caution": "Some of these results are doubtful; see the notes after them.", "values": {"sites": {"Na1": {"Vzz_1e21_V_per_m2": -0.13, "asymmetry": 0.85, "Vzz_axis": "at 46° to its shortest bond (to Se)", "isotope": "23Na", "quadrupole_coupling_size_MHz": 0.329, "highest_NQR_line_MHz": 0.184}, "Na2": {"Vzz_1e21_V_per_m2": 0.11, "asymmetry": 0.61, "Vzz_axis": "at 72° to its shortest bond (to Se)", "isotope": "23Na", "quadrupole_coupling_size_MHz": 0.265, "highest_NQR_line_MHz": 0.141}, "Ac": {"Vzz_1e21_V_per_m2": 8.34, "asymmetry": 0.93}, "Pa": {"Vzz_1e21_V_per_m2": null}, "Se1": {"Vzz_1e21_V_per_m2": 2.36, "asymmetry": 0.8}, "Se2": {"Vzz_1e21_V_per_m2": 1.51, "asymmetry": 0.87}}}, "structure": {"cell": {"a": 7.372, "b": 4.295, "c": 7.519, "beta": 109.79}, "sites": [["Na", "1a", 0, 0, 0], ["Na", "1f", 0, 0.5, 0.5], ["Ac", "1e", 0.5, 0.5, 0], ["Pa", "1g", 0.5, 0, 0.5], ["Se", "2m", 0.2499, 0, 0.7346], ["Se", "2n", 0.2579, 0.5, 0.2652]], "relaxed_in": "r²SCAN+rVV10", "starting_structure": "a calculated one from the Alexandria database"}, "ground_state": {"method": "r²SCAN+rVV10", "program": "dft", "energy_above_hull_meV_per_atom": 55, "magnetic_order": "antiferromagnetic", "kind_of_order_is_decided_in_this_method": false}, "notes_on_the_results": {"notes": ["In 10²¹ V/m², Vzz comes out as +10.6 (asymmetry 0.37) at Pa. That isn't given as a value, since the f shell may be partly filled, and this calculation can't be relied on for which of its orbitals are filled.", "At Ac, Se1 and Se2, a coarser mesh of k-points may change the gradient by up to a quarter, or by 0.04 × 10²¹ V/m² where it is small.", "Where the asymmetry is near 1, Vzz's sign and axis say little.", "The remaining notes are on the crystal's structure and ground state.", "The ground state's moments on protactinium are the spins alone, without the orbital moments that spin–orbit coupling brings. The real moments on protactinium, and their order, may be quite different, or they may vanish.", "The magnetic order is undecided, since the lowest states are too close to rank with confidence.", "Spin–orbit coupling takes the ground state's density of states at the Fermi level from 0.28 to 0.42 per eV per atom."]}, "run_times": {"this_property": ["r²SCAN+rVV10 single point with electric field gradients, 2 runs (16 atoms, spin-polarised): 56 s (210 k-points) and 3.5 min (448 k-points) on 16 vCPUs."]}}